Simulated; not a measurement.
{"formula": "C2H5KN3O4PS", "space_group": "P-1", "property": "band gap under pressure", "method": {"name": "r²SCAN+rVV10, from cells of slightly less and more volume with the shape and atoms relaxed, at 0 K", "program": "dft", "known_error": "In our tests of r²SCAN on nine mostly stiff crystals without moments, the gap's dE/d ln V was on average 1.0 eV from the measured one and its dE/dP 7 meV per GPa, though a soft crystal's error per GPa can be many times that."}, "notes": ["The remaining notes are on the crystal's structure and ground state.", "The gap in r²SCAN+rVV10 is typically 20 to 30% too narrow, by our tests."], "structure": {"cell": {"a": 5.978, "b": 6.793, "c": 10.458, "alpha": 87.25, "beta": 78, "gamma": 77.06}, "sites": [["K", "2i", 0.0198, 0.1759, 0.1774], ["C", "2i", 0.2878, 0.498, 0.3558], ["C", "2i", 0.3309, 0.7847, 0.4787], ["P", "2i", 0.4289, 0.2651, 0.769], ["O", "2i", 0.19, 0.355, 0.3599], ["O", "2i", 0.259, 0.8829, 0.5814], ["O", "2i", 0.3878, 0.7945, 0.9157], ["O", "2i", 0.4078, 0.8861, 0.1632], ["N", "2i", 0.2163, 0.6408, 0.4538], ["N", "2i", 0.4698, 0.5202, 0.2588], ["N", "2i", 0.4767, 0.1942, 0.6109], ["H", "2i", 0.067, 0.6329, 0.5226], ["H", "2i", 0.3845, 0.8009, 0.0094], ["H", "2i", 0.3932, 0.0842, 0.5918], ["H", "2i", 0.4568, 0.9093, 0.8811], ["H", "2i", 0.4846, 0.5895, 0.8133], ["S", "2i", 0.0966, 0.3173, 0.8498]], "relaxed_in": "r²SCAN+rVV10", "starting_structure": "a calculated one from the Materials Project"}, "values": {"gap_slope_with_pressure_meV_per_GPa": -77.2, "gap_slope_with_log_volume_eV": 1.37, "least_direct_gap_slope_with_log_volume_eV": 1.44, "hydrostatic_bulk_modulus_GPa": 17.7}, "ground_state": {"method": "r²SCAN+rVV10", "program": "dft", "energy_above_hull_meV_per_atom": 83, "band_gap_eV": 4.24, "magnetic_order": "none"}, "notes_on_the_results": {"notes": ["With 2% less and more volume (steps of 0.02 in ln V), and the shape and atoms relaxed, the pressure changes by +0.37 and −0.33 GPa, which is a bulk modulus of 17.7 GPa. Each 1% of volume changes a by 0.47%, b by 0.21% and c by 0.22%, and the angles too.", "The r²SCAN+rVV10 gap changes by −28 meV when squeezed and by +27 meV when stretched, so dE/d ln V is 1.37 eV and dE/dP is −77.2 meV per GPa.", "The least direct gap changes by −29 meV when squeezed and by +28 meV when stretched, so its dE/d ln V is 1.44 eV and its dE/dP is −81.2 meV per GPa."]}, "run_times": {"this_property": ["r²SCAN+rVV10 relaxation in a fixed cell, 11 runs (34 atoms, 108 k-points): from 32 s (4 steps) to 66 s (8 steps) on 16 vCPUs (AMD EPYC), summing to 8.4 min.", "r²SCAN+rVV10 single point with band energies, 3 runs (34 atoms, 30 k-points): from 13 s (bands at 48 k-points) to 20 s (bands at 80 k-points) on 16 vCPUs (AMD EPYC), summing to 51 s.", "Together these used 2.5 vCPU-hours."]}}